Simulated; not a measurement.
{"series": "recombinative desorption, as the crystal changes (reaction: Cl* + H* → HCl(g); face: (001)-2×1; cover of the other sites: H; site: neighbouring atoms of two dimers in one row; strain: strained by −1.5% in its plane)", "what_changes": "the crystal", "about": "These values are gathered from the members' own records, and the series may have further members that aren't given here. A pair of members is compared in the methods that have both. The methods disagree on it if two put it in opposite orders, each by more than any stated margin, and it's otherwise too close to tell if one is within that margin. Signs are counted likewise. A percentage is null where the mean size is within the margin. Agreement between methods doesn't show that they're right.", "quantities": [{"quantity": "the reaction energy, in eV", "methods_and_checks": [{"for": ["Ge, at neighbouring atoms of two dimers in one row (Ge–Cl and Ge–H)"], "about": "Plane-wave PAW DFT on slabs in the DFT code, with no zero-point terms. A learned potential proposed the structures, r²SCAN+rVV10 converged them, and any other method is a single point on those. This sort of step missed our check against measurements. Against 6 measured barriers to the desorption of H₂ from Si, Ge and diamond, and of HCl and HBr from Ge, with zero-point terms added and the lowest of our mechanisms for each, r²SCAN+rVV10 was off by 0.33 eV on average (15% of their mean size), and too high in 4. On the same structures the error was 0.34 eV (15%) in HSE06-D3(BJ), 0.43 eV (19%) in rev-vdW-DF2, 0.49 eV (21%) in RPBE. Of 8 differences over 0.3 eV between those cases, r²SCAN+rVV10 had the right sign in 8, and was off by 0.63 eV (39%) on average. Most of the references rest on desorption peaks with an assumed prefactor, and are uncertain by about 15%. The largest misses, on diamond, are each for one mechanism. RPBE has no dispersion term, so can put a state that dispersion binds, as it does a large adsorbed molecule, far too high. The methods' agreement is therefore also counted without it. A value “on a cluster” is a hybrid's on the slab, corrected to the named method on a cluster that is cut from it, and so isn't independent of that hybrid's."}, {"for": ["Si, at neighbouring atoms of two dimers in one row (Si–Cl and Si–H)"], "about": "Plane-wave PAW DFT on slabs in the DFT code, with no zero-point terms. A learned potential proposed the structures, r²SCAN+rVV10 converged them, and any other method is a single point on those. This sort of step missed our check against measurements. Against 6 measured barriers to the desorption of H₂ from Si, Ge and diamond, and of HCl and HBr from Ge, with zero-point terms added and the lowest of our mechanisms for each, r²SCAN+rVV10 was off by 0.33 eV on average (15% of their mean size), and too high in 4. On the same structures the error was 0.34 eV (15%) in HSE06-D3(BJ), 0.43 eV (19%) in rev-vdW-DF2, 0.49 eV (21%) in RPBE. Of 8 differences over 0.3 eV between those cases, r²SCAN+rVV10 had the right sign in 8, and was off by 0.63 eV (39%) on average. Most of the references rest on desorption peaks with an assumed prefactor, and are uncertain by about 15%. The largest misses, on diamond, are each for one mechanism. RPBE has no dispersion term, so can put a state that dispersion binds, as it does a large adsorbed molecule, far too high. The methods' agreement is therefore also counted without it."}], "members": [{"member": "Ge, at neighbouring atoms of two dimers in one row (Ge–Cl and Ge–H)", "r²SCAN+rVV10": 2.36, "HSE06-D3(BJ)": 2.36, "rev-vdW-DF2": 1.91, "RPBE": 1.64, "ωB97M-V on a cluster": 2.45}, {"member": "Si, at neighbouring atoms of two dimers in one row (Si–Cl and Si–H)", "r²SCAN+rVV10": 3.18, "HSE06-D3(BJ)": 3.18, "rev-vdW-DF2": 3.12, "RPBE": 2.76, "ωB97M-V": 3.54}], "agreement": {"margin": 0.03, "all methods but RPBE and ωB97M-V on a cluster": {"on_each_member's_sign": {"agree": 2, "disagree": 0}, "on_each_pair's_order": {"agree": 1, "disagree": 0}}, "all methods": {"on_each_member's_sign": {"agree": 2, "disagree": 0}, "on_each_pair's_order": {"agree": 1, "disagree": 0}}, "HSE06-D3(BJ) against r²SCAN+rVV10": {"on_each_member's_sign": {"agree": 2, "disagree": 0}, "on_each_pair's_order": {"agree": 1, "disagree": 0}, "mean_difference": 0.0, "mean_absolute_difference_as_percent_of_the_mean_size": 0.0, "mean_absolute_difference_in_changes_between_members_as_percent_of_their_mean_size": 0.0}, "rev-vdW-DF2 against r²SCAN+rVV10": {"on_each_member's_sign": {"agree": 2, "disagree": 0}, "on_each_pair's_order": {"agree": 1, "disagree": 0}, "mean_difference": -0.255, "mean_absolute_difference_as_percent_of_the_mean_size": 9.2, "mean_absolute_difference_in_changes_between_members_as_percent_of_their_mean_size": 47.6}, "RPBE against r²SCAN+rVV10": {"on_each_member's_sign": {"agree": 2, "disagree": 0}, "on_each_pair's_order": {"agree": 1, "disagree": 0}, "mean_difference": -0.57, "mean_absolute_difference_as_percent_of_the_mean_size": 20.6, "mean_absolute_difference_in_changes_between_members_as_percent_of_their_mean_size": 36.6}}}]}